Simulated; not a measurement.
{"formula": "Ca2CuAu3Zn4", "space_group": "P-4m2", "property": "optical response and colour of a metal", "method": {"name": "r²SCAN", "program": "dft", "known_error": "In our tests on 21 metals, its reflectance near 633 nm missed the measured one by 4 percentage points in the median, but by 19 to 28 in copper, TiN and AuAl₂, and in an earlier test by 38 in VN."}, "notes": ["The spectrum is that of independent particles, without local fields or spin–orbit coupling. The free electrons' damping isn't calculated, but taken as 0.1 eV. The transitions between bands are smeared by 0.1 eV, and their lifetimes, which would smooth peaks and dips, are left out.", "A reflectance is a flat surface's at normal incidence, and the colour is that of its mirror reflection in daylight. They and ε are means over polarisations. The film is free-standing and has that mean ε, and the sunlight is AM1.5G. The sphere is far smaller than the wavelength, and a value for a range is a mean over photon energy.", "r²SCAN puts the filled d bands of Au too high, so any transitions from them begin too low, in a true metal by some tenths of an eV.", "The lowest plasmon is taken as the first energy at which ε₁ rises through zero with an ε₂ under 2, or under 5 if that zero is sharp. The strongest peak of energy loss can lie far higher. Over 8 eV ε₁ often grazes zero, so the plasmon can be many eV wide, and another zero could have counted. Its energy hasn't been tested against measurement."], "values": {"unscreened_plasma_energy_of_free_electrons_eV": 5.48, "least_unscreened_plasma_energy_over_polarisations_eV": 4.46, "polarisation_of_plasmon_and_onset": "across c", "lowest_plasmon_eV": 8.56, "interband_onset_eV": null, "reflectance_percent": {"450 nm": 70, "550 nm": 74, "633 nm": 79, "650 nm": 80}, "permittivity_at_633_nm": {"ε1": -17, "ε2": 10}, "interband_ε2": {"0.5 eV": 115, "0.75 eV": 65, "1 eV": 40, "1.25 eV": 25, "1.5 eV": 20, "2 eV": 9.1, "3 eV": 4.8, "5 eV": 5.3}, "plasmonic_quality_−ε1/ε2_at_633_nm": 1.7, "colour_CIELAB": {"L*": 89, "a*": 0, "b*": 4, "C*": 4}, "sunlight_absorbed_by_an_opaque_piece_percent": 22, "daylight_through_a_10_nm_film_percent": 34, "width_of_hyperbolic_range_eV": 0.0, "absorption_of_a_small_sphere_in_water_um2_per_um3": {"400 to 700 nm": 23, "700 to 1350 nm": 3.0}, "mean_interband_ε2_from_800_to_2500_nm": 47}, "structure": {"cell": {"a": 4.116, "c": 11.321}, "sites": [["Ca", "2g", 0, 0.5, 0.2466], ["Cu", "1a", 0, 0, 0], ["Au", "1b", 0.5, 0.5, 0], ["Au", "2g", 0, 0.5, 0.6445], ["Zn", "1c", 0.5, 0.5, 0.5], ["Zn", "1d", 0, 0, 0.5], ["Zn", "2g", 0, 0.5, 0.8692]], "relaxed_in": "r²SCAN", "starting_structure": "a calculated one from the Alexandria database"}, "ground_state": {"method": "r²SCAN", "program": "dft", "energy_above_hull_meV_per_atom": 48, "magnetic_order": "none"}, "notes_on_the_results": {"notes": ["The free electrons' plasma energy is 5.48 eV (5.9 across c and 4.5 along c). The plasmon is given for light polarised across c, where the crystal conducts best. That polarisation's ε₁ first rises through zero at 4.67 eV, but with an ε₂ of 3.8 that is too damped to count as a plasmon. With such a loss a zero counts only if its width is under a fifth of its energy, and this one's width is 4.21 eV. The lowest zero that is sharp, or has little loss, is the plasmon at 8.56 eV.", "Up to 8 eV, the mean ε₂ of the transitions between bands has a local peak of 5.3 at 5.0 eV. For light polarised across c, the ε₂ of the transitions between bands is already over 1 at 0.3 eV, the lowest energy that is looked at, so no onset is given. A clear window, in which it stays under 1 just above the plasmon, is looked for only where the plasmon lies under 5 eV.", "At 633 nm, depending on the polarisation, it reflects 76% across c and 86% along c, a contrast of 10 points.", "Between 0.5 and 5 eV, a small sphere of it in water absorbs with its most prominent peak at 3.38 eV, where its cross-section for each volume is 101 μm² per μm³ and ε is −3.0 + 2.6i for the polarisation that absorbs most. The sphere's plasmon needs ε₁ near −3.5 and a small ε₂.", "From 3.89 eV to 4.67 eV, ε₁ is negative for one polarisation and positive for another, and that is the widest of several such stretches. But to count as hyperbolic it has to be larger in size than ε₂ in both, and no such range is 0.05 eV wide. Within that stretch it comes nearest at 4.08 eV, where ε is −1.5 + 3.5i across c and 1.1 + 4.2i along c."]}, "run_times": {"this_property": ["r²SCAN single point with independent-particle optics (10 atoms, 324 k-points, 162-point k-mesh for the optics, 144 bands, k·p interpolation between the k-points): 3.8 min on 4 vCPUs (Intel Xeon)."]}}